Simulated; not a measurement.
{"formula": "Pt3Cu", "space_group": "Pm-3m", "property": "relaxed structure and formation energy", "method": {"name": "r²SCAN", "program": "our DFT code", "known_error": "On alloys and other crystals with few anions or none in our tests, it missed measured formation enthalpies by 0.05 eV per atom and volumes by 1.5% on average. Its competing phases and elements may have used any of our builds. Put on one zero, their energies agreed within 0.13 meV per atom in nine of ten, but about one magnetic run in fifty ended in another state."}, "notes": ["A learned potential took the relaxation's first steps, and DFT finished it. No distortion of lower symmetry was looked for, except any that an order of spins or orbitals brings, so the crystal may be unstable against one.", "The values with spin–orbit coupling rest on a further run, with no atom moved. All the others leave it out. In our tests on six compounds, our DFT code and VASP differed by 0.01 eV per atom on average in the coupling's effect on the formation energy.", "The hull is built from a list of measured and predicted phases of these elements, in the same method. Most of those were relaxed by a learned potential and then loosely by DFT, which in a few left the potential's cell as it was.", "In our tests the cohesive energies of 22 transition metals missed by 0.4 eV per atom on average, and a compound carries its elements' errors in proportion.", "The states at the Fermi level are averaged over about 0.1 eV.", "The formation energy is relative to fcc Pt and fcc Cu."], "structure": {"cell": {"a": 3.864}, "sites": [["Pt", "3c", 0, 0.5, 0.5], ["Cu", "1a", 0, 0, 0]], "relaxed_in": "r²SCAN", "before_relaxation": {"source": "a calculated one from the Open Quantum Materials Database", "space_group": "Pm-3m", "cell": {"a": 3.898}, "sites": [["Pt", "3c", 0, 0.5, 0.5], ["Cu", "1a", 0, 0, 0]]}}, "values": {"formation_energy_eV_per_atom": -0.138, "energy_above_hull_meV_per_atom": 0, "cohesive_energy_eV_per_atom": 5.37, "band_gap_eV": 0.0, "states_at_fermi_level_per_eV_per_atom": 0.79, "unenhanced_sommerfeld_coefficient_mJ_per_K2_per_mol_of_atoms": 1.87, "density_g_per_cm3": 18.67, "volume_Å3_per_atom": 14.42, "magnetic_order": "none", "formation_energy_with_spin_orbit_eV_per_atom": -0.12, "band_gap_with_spin_orbit_eV": 0.0, "states_at_fermi_level_with_spin_orbit_per_eV_per_atom": 0.84, "dimensions_of_bonding": 3, "is_polar": false, "nearest_neighbours_Å": {"Pt–Cu": 2.73, "Pt–Pt": 2.73}, "neighbours": {"Pt": "8 Pt at 2.73 Å and 4 Cu at 2.73 Å [cuboctahedron]", "Cu": "12 Pt at 2.73 Å [cuboctahedron]"}, "shortest_distances_of_other_pairs_Å": {"Cu–Cu": 3.86}, "lowest_mixture_of_other_formulas": [{"formula": "Pt5Cu", "space_group": "Cmmm", "share_of_atoms": 0.6, "formation_energy_eV_per_atom": -0.096, "structure_is_from": "Alexandria"}, {"formula": "Pt5Cu3", "space_group": "R-3m", "share_of_atoms": 0.4, "formation_energy_eV_per_atom": -0.161, "structure_is_from": "Alexandria"}], "energy_above_that_mixture_meV_per_atom": -17}, "notes_on_the_results": {"notes": ["Another structure of this formula, one from Alexandria in space group Cmmm, lies 3 meV per atom below the crystal, which counts as a tie, and has nearly the same volume.", "No lower state came from starting with parallel or opposed spins."]}, "run_times": {"relaxation_and_ground_state": ["The learned potential PET-MAD, first guess at the structure, which DFT may not use (4 atoms): 12 s on 4 vCPUs (AMD EPYC).", "Our DFT code, r²SCAN single point, 11 runs: from 4 s (4 atoms, 686 k-points, light settings) to 36 s (8 atoms, 432 k-points, spin-polarised, light settings) on 4 vCPUs (Intel Xeon), summing to 2.5 min.", "Our DFT code, r²SCAN relaxation, 2 runs (4 atoms, 4 steps): 9 s (686 k-points) and 15 s (3,456 k-points) on 4 vCPUs (Intel Xeon).", "Our DFT code, r²SCAN single point with band energies (4 atoms, 686 k-points, bands at 140 k-points): 8 s on 4 vCPUs (Intel Xeon).", "Our DFT code, r²SCAN single point with density of states (4 atoms, 2,916 k-points): 11 s on 4 vCPUs (Intel Xeon).", "Our DFT code, r²SCAN+SOC single point with density of states (4 atoms, 2,916 k-points): 6 s on 16 vCPUs (AMD EPYC).", "Together these used 15 vCPU-minutes."]}}